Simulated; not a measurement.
{"series": "AlH(hfac)* → AlH* + hfac* (hfac is hexafluoroacetylacetonate, C5HO2F6), on the clean faces of conductors", "what_changes": "the face", "about": "These values are gathered from the members' own records, and the series may have further members that aren't given here. A pair of members is compared in the methods that have both. The methods disagree on it if two put it in opposite orders, each by more than any stated margin, and it's otherwise too close to tell if one is within that margin. Signs are counted likewise. A percentage is null where the mean size is within the margin. Agreement between methods doesn't show that they're right.", "quantities": [{"quantity": "the reaction's energy, in eV", "methods_and_checks": ["Plane-wave PAW DFT. rev-vdW-DF2 made the structures and vibrations, from starts that learned potentials proposed, and r²SCAN+rVV10, optB88-vdW and RPBE are single points on those structures. optB88-vdW is close kin to rev-vdW-DF2, so their agreement shows little, and RPBE has no dispersion, so it binds large fragments too weakly. A star marks what is adsorbed. Each fragment is alone in its cell on a clean face, where a film that grows is crowded and rough. Energies are electronic, with no zero-point energy unless they say so. Against 9 binding energies of H, O and small molecules on Ru, Rh and Ir, derived from measurements, the mean absolute error was 0.33 eV (29% of the mean size) in rev-vdW-DF2, 0.49 (43%) in r²SCAN+rVV10, 0.33 (29%) in optB88-vdW and 0.29 (25%) in RPBE. In rev-vdW-DF2, all of them were too strong. RPBE's error is mostly that of NH₃ and two alkanes, which it binds too weakly or not at all. In rev-vdW-DF2, 7 differences between them of over 0.2 eV (0.61 on average) were 25% off, and 100% had the right sign. So rev-vdW-DF2 missed our pass mark (0.2 eV and 25%, with differences under 50% off and 85% right in sign). Trends between faces are barely tested. No measured case had a halogen, a precursor or a large ligand, or was on Mo or a compound. In all 26 whole reactions that were checked against tabulated enthalpies (of metal halides, carbonyls and RuO₄), all four methods put the way from the gaseous precursor to the film too far uphill, by a mean 1.6 to 1.9 eV a molecule (47% to 57% of the mean size). Their spread doesn't show this error, and how it's shared among the steps is unknown."], "members": [{"member": "Cu(111)", "rev-vdW-DF2": 1.85, "r²SCAN+rVV10": 1.71, "optB88-vdW": 1.82, "RPBE": 2.25}, {"member": "Ir(111)", "note": "AlH(hfac)* is 0.40 eV higher in rev-vdW-DF2 in the lowest pose found with no bond past the usual limit.", "rev-vdW-DF2": 1.38, "r²SCAN+rVV10": 1.46, "optB88-vdW": 1.43, "RPBE": 1.56}, {"member": "Rh(111)", "rev-vdW-DF2": 1.37, "r²SCAN+rVV10": 1.5, "optB88-vdW": 1.39, "RPBE": 1.38}, {"member": "Ru(0001)", "rev-vdW-DF2": 1.0, "r²SCAN+rVV10": 1.13, "optB88-vdW": 1.1, "RPBE": 1.05}, {"member": "η₂-CuAl(001)", "rev-vdW-DF2": 0.78, "r²SCAN+rVV10": 1.05, "optB88-vdW": 0.75, "RPBE": 0.57}, {"member": "θ-CuAl₂(001)", "note": "hfac* moves an atom of the slab by 0.89 Å, so it doesn't simply lie on the face as that was cut.", "rev-vdW-DF2": 0.04, "r²SCAN+rVV10": 0.2, "optB88-vdW": 0.0, "RPBE": 0.12}, {"member": "θ-CuAl₂(101)", "note": "hfac* moves an atom of the slab by 0.81 Å, so it doesn't simply lie on the face as that was cut.", "rev-vdW-DF2": 0.92, "r²SCAN+rVV10": 0.83, "optB88-vdW": 1.04, "RPBE": 1.12}], "agreement": {"margin": 0.05, "all methods but RPBE": {"on_each_member's_sign": {"agree": 6, "disagree": 0, "too_close_to_tell": 1}, "on_each_pair's_order": {"agree": 19, "disagree": 1, "too_close_to_tell": 1}}, "all methods": {"on_each_member's_sign": {"agree": 6, "disagree": 0, "too_close_to_tell": 1}, "on_each_pair's_order": {"agree": 18, "disagree": 2, "too_close_to_tell": 1}}, "r²SCAN+rVV10 against rev-vdW-DF2": {"on_each_member's_sign": {"agree": 6, "disagree": 0, "too_close_to_tell": 1}, "on_each_pair's_order": {"agree": 19, "disagree": 1, "too_close_to_tell": 1}, "mean_difference": 0.0771, "mean_absolute_difference_as_percent_of_the_mean_size": 13.6, "mean_absolute_difference_in_changes_between_members_as_percent_of_their_mean_size": 25.1}, "optB88-vdW against rev-vdW-DF2": {"on_each_member's_sign": {"agree": 6, "disagree": 0, "too_close_to_tell": 1}, "on_each_pair's_order": {"agree": 20, "disagree": 0, "too_close_to_tell": 1}, "mean_difference": 0.0271, "mean_absolute_difference_as_percent_of_the_mean_size": 5.3, "mean_absolute_difference_in_changes_between_members_as_percent_of_their_mean_size": 11.6}, "RPBE against rev-vdW-DF2": {"on_each_member's_sign": {"agree": 6, "disagree": 0, "too_close_to_tell": 1}, "on_each_pair's_order": {"agree": 19, "disagree": 1, "too_close_to_tell": 1}, "mean_difference": 0.101, "mean_absolute_difference_as_percent_of_the_mean_size": 15.4, "mean_absolute_difference_in_changes_between_members_as_percent_of_their_mean_size": 33.1}}}, {"quantity": "the barrier, as the rise from the reactants to the highest of them, the top and the products, in eV", "methods_and_checks": ["Plane-wave PAW DFT. rev-vdW-DF2 made the structures and vibrations, from starts that learned potentials proposed, and r²SCAN+rVV10, optB88-vdW and RPBE are single points on those structures. optB88-vdW is close kin to rev-vdW-DF2, so their agreement shows little, and RPBE has no dispersion, so it binds large fragments too weakly. A star marks what is adsorbed. Each fragment is alone in its cell on a clean face, where a film that grows is crowded and rough. Energies are electronic, with no zero-point energy unless they say so. Against 15 barriers of small molecules on Ru, Rh, Ir and NiAl, derived from measurements (three are those of functionals that match molecular beams, one of them RPBE), the mean absolute error was 0.41 eV (46% of the mean size) in rev-vdW-DF2, 0.50 (55%) in r²SCAN+rVV10, 0.35 (39%) in optB88-vdW and 0.16 (18%) in RPBE. On average rev-vdW-DF2 put the 7 from the gas 0.56 eV (77%) too low, the 5 splittings on the surface 0.29 eV (31%) too low and the 3 recombinations 0.28 eV (22%) too high. In rev-vdW-DF2, 29 differences between them of over 0.2 eV (0.87 on average) were 58% off, and 86% had the right sign. So rev-vdW-DF2 missed our pass mark (0.2 eV and 25%, with differences under 50% off and 85% right in sign). RPBE met it. Trends between faces are barely tested. No measured case had a halogen, a precursor or a large ligand, or was on Mo or a silicide. In all 26 whole reactions that were checked against tabulated enthalpies (of metal halides, carbonyls and RuO₄), all four methods put the way from the gaseous precursor to the film too far uphill, by a mean 1.6 to 1.9 eV a molecule (47% to 57% of the mean size). Their spread doesn't show this error, and how it's shared among the steps is unknown."], "members": [{"member": "Cu(111)", "rev-vdW-DF2": 2.5, "r²SCAN+rVV10": 2.28, "optB88-vdW": 2.52, "RPBE": 3.44}, {"member": "Ir(111)", "note": "AlH(hfac)* is 0.40 eV higher in rev-vdW-DF2 in the lowest pose found with no bond past the usual limit.", "rev-vdW-DF2": 1.59, "r²SCAN+rVV10": 1.74, "optB88-vdW": 1.61, "RPBE": 1.76}, {"member": "Rh(111)", "note": "On the lowest proposed path DFT couldn't converge this step's saddle, so the barrier is only an estimate, which may be too high or too low.", "rev-vdW-DF2": 1.66, "r²SCAN+rVV10": 1.85, "optB88-vdW": 1.72, "RPBE": 1.82}, {"member": "Ru(0001)", "rev-vdW-DF2": 1.24, "r²SCAN+rVV10": 1.45, "optB88-vdW": 1.26, "RPBE": 1.21}, {"member": "θ-CuAl₂(001)", "note": "hfac* moves an atom of the slab by 0.89 Å, so it doesn't simply lie on the face as that was cut. ", "rev-vdW-DF2": 1.29, "r²SCAN+rVV10": 1.44, "optB88-vdW": 1.35, "RPBE": 1.17}, {"member": "θ-CuAl₂(101)", "note": "hfac* moves an atom of the slab by 0.81 Å, so it doesn't simply lie on the face as that was cut. On a rigid slab the saddle has no imaginary mode, so its lowest one is left out of the rates.", "rev-vdW-DF2": 1.44, "r²SCAN+rVV10": 1.43, "optB88-vdW": 1.53, "RPBE": 1.34}], "agreement": {"margin": 0.05, "all methods but RPBE": {"on_each_member's_sign": {"agree": 6, "disagree": 0}, "on_each_pair's_order": {"agree": 12, "disagree": 0, "too_close_to_tell": 3}}, "all methods": {"on_each_member's_sign": {"agree": 6, "disagree": 0}, "on_each_pair's_order": {"agree": 12, "disagree": 0, "too_close_to_tell": 3}}, "r²SCAN+rVV10 against rev-vdW-DF2": {"on_each_member's_sign": {"agree": 6, "disagree": 0}, "on_each_pair's_order": {"agree": 12, "disagree": 0, "too_close_to_tell": 3}, "mean_difference": 0.0783, "mean_absolute_difference_as_percent_of_the_mean_size": 9.6, "mean_absolute_difference_in_changes_between_members_as_percent_of_their_mean_size": 36.4}, "optB88-vdW against rev-vdW-DF2": {"on_each_member's_sign": {"agree": 6, "disagree": 0}, "on_each_pair's_order": {"agree": 14, "disagree": 0, "too_close_to_tell": 1}, "mean_difference": 0.045, "mean_absolute_difference_as_percent_of_the_mean_size": 2.8, "mean_absolute_difference_in_changes_between_members_as_percent_of_their_mean_size": 6.7}, "RPBE against rev-vdW-DF2": {"on_each_member's_sign": {"agree": 6, "disagree": 0}, "on_each_pair's_order": {"agree": 14, "disagree": 0, "too_close_to_tell": 1}, "mean_difference": 0.17, "mean_absolute_difference_as_percent_of_the_mean_size": 15.6, "mean_absolute_difference_in_changes_between_members_as_percent_of_their_mean_size": 83.3}}}]}